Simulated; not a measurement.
{"material": "Zr(0001) on LaOCl(001) (matlockite structure)", "family": "metal films on oxides and halides", "design": {"metal": "Zr(0001)", "substrate": "LaOCl(001)"}, "interface": "Zr(0001) on LaOCl(001) (matlockite structure)", "metal_structure": "hcp", "model": "A clean film on a clean face, at 0 K. It is strained to a common cell with at least six of its atoms to a layer, and never to a smaller one or a multiple of that, even where the two lattices match, so it usually meets the face at many different sites. The work of adhesion is the work to part them, or twice the metal's surface energy if that is less. The contact angle follows from it by the Young–Dupré equation.", "method": "r²SCAN+rVV10 with PAW at 450 eV, in the DFT code. The learned potential PET-MAD searched for the face's reconstruction and the film's placing, and DFT relaxed the lowest that it found, with the ceramic's lower half held and the film's outer layers rigid. There is no dipole correction. Each material's crystal and surface energy, and an insulator's band edges, were calculated once beforehand, and aren't among this design's timed runs.", "check_against_measurements": {"summary": "The work of adhesion was compared with published wetting, mostly read at second hand (Harding 1970, Ogino 1973, Li 1992, Gladkikh 2015, and others). Nearly all is of liquid drops, whose works were divided by 0.78, the median ratio of the liquids' measured tensions to the calculated surface energies. On 46 pairs, changes were 0.73 J/m² off, against 0.84 for predicting none, but changes of substrate alone were no better than predicting none, and Fe, Co and Ni on silica came out about 1 J/m² too low. So the least change is supported only for a change of metal. A single contact angle, fitted to all pairs, does better, at 0.60. Pairs that reacted in the laboratory were left out, though some are allowed here, such as Ti on MgO. The angle was not scored, and the height and the barrier are unchecked. Three pairs that were found later, on Y₂O₃ and BaTiO₃, were missed by 0.4 to 0.6 J/m², and leave those figures nearly as they are. Only 16 of the listed crystals were compared, so the rest are unchecked, as are films of Sb, Bi and compounds.", "properties": {"work of adhesion": {"bar": "missed, with an error in a change of 0.73 J/m² where at most 0.45 was allowed, and 73% of signs right where 80% were needed", "least_change_taken_as_resolved": "0.8 J/m²"}}, "failed": {"a work of adhesion's change between two substrates": "an error in a change of 0.68 J/m², against a bar of 0.45 and 0.60 for predicting no change"}}, "warnings": ["A barrier below about 1 eV may be no barrier at all, since r²SCAN's Fermi level stops near its own conduction edge, which lies up to 0.8 eV below HSE06's."], "work_of_adhesion_J_per_m2": 0.9, "work_to_part_J_per_m2": 0.9, "work_to_part_before_sides_relax_J_per_m2": 1.08, "work_to_part_by_PET_MAD_J_per_m2": 0.66, "given_back_as_sides_relax_J_per_m2": {"film": 0.04, "ceramic": 0.14}, "contact_angle_degrees": 123, "metal_surface_energy_J_per_m2": 1.95, "ceramic_surface_energy_mean_of_both_faces_J_per_m2": 0.38, "first_layer_above_highest_ceramic_atom_angstrom": 1.91, "first_layer_to_nearest_ceramic_atom": {"Zr–Cl": {"least_angstrom": 2.65, "mean_angstrom": 2.75, "film_atoms": 9, "film_atoms_near_the_least": 9, "near_means_within_angstrom": 0.35}, "Zr–La": {"least_angstrom": 3.86, "mean_angstrom": 3.97, "film_atoms": 9, "film_atoms_near_the_least": 9, "near_means_within_angstrom": 0.35}, "Zr–O": {"least_angstrom": 4.68, "mean_angstrom": 4.85, "film_atoms": 9, "film_atoms_near_the_least": 8, "near_means_within_angstrom": 0.35}}, "in_the_top_angstrom_of_a_cell_of_the_bare_face": "1 Cl", "area_angstrom2": 84.1, "film_principal_strains": [0.0357, -0.0034], "angle_as_laid_between_film_shortest_in_plane_bond_and_face_shortest_repeat_degrees": 15.9, "k_mesh": [5, 2, 1], "electron_barrier_with_HSE06_edges_eV": 0.96, "ceramic_HSE06_gap_on_its_mesh_eV": 5.64, "barrier_range_over_the_middle_atoms_eV": 0.19, "barrier_definition": "The bulk's HSE06 conduction edge, lined up on the electrostatic potential at the slab's middle atoms, less the slab's r²SCAN+rVV10 Fermi level. The range is the span of those atoms' line-ups. That span is between single sites of a thin, relaxed slab, and isn't the mean's error. In 173 test designs the innermost atoms alone moved the mean by at most about 0.25 eV.", "bulk_HSE06_and_r2SCAN_edges_seconds_on_16_CPUs": 13, "crystals": ["LaOCl is indexed in P4/nmm, with a = 4.102 Å, c = 6.897 Å, as DFT relaxed it. It started from the Crystallography Open Database's entry 2101549, which PET-MAD relaxed first."], "structure_relaxed_by_PET_MAD": {"cell_angstrom": [[4.102, 4.102, 0.0], [-8.203, 12.305, 0.0], [0.0, 0.0, 33.026]], "elements": ["Cl", "Cl", "Cl", "Cl", "Cl", "La", "La", "La", "La", "La", "O", "O", "O", "O", "O", "O", "O", "O", "O", "O", "La", "La", "La", "La", "La", "Cl", "Cl", "Cl", "Cl", "Cl", "Cl", "Cl", "Cl", "Cl", "Cl", "La", "La", "La", "La", "La", "O", "O", "O", "O", "O", "O", "O", "O", "O", "O", "La", "La", "La", "La", "La", "Cl", "Cl", "Cl", "Cl", "Cl", "Zr", "Zr", "Zr", "Zr", "Zr", "Zr", "Zr", "Zr", "Zr", "Zr", "Zr", "Zr", "Zr", "Zr", "Zr", "Zr", "Zr", "Zr", "Zr", "Zr", "Zr", "Zr", "Zr", "Zr", "Zr", "Zr", "Zr", "Zr", "Zr", "Zr", "Zr", "Zr", "Zr", "Zr", "Zr", "Zr"], "positions_angstrom": [[-2.052, 8.202, 5.5], [-2.052, 12.303, 5.5], [-6.153, 12.303, 5.5], [2.05, 4.1, 5.5], [-2.052, 4.1, 5.5], [-4.103, 10.253, 6.896], [-4.103, 14.354, 6.896], [-0.002, 2.05, 6.896], [-0.002, 6.151, 6.896], [-0.002, 10.253, 6.896], [-4.103, 8.202, 8.108], [-4.103, 12.303, 8.108], [4.1, 4.1, 8.108], [-0.002, 4.1, 8.108], [-0.002, 8.202, 8.108], [-2.052, 10.253, 8.108], [-6.154, 10.253, 8.108], [2.049, 2.05, 8.108], [2.049, 6.151, 8.108], [-2.052, 6.151, 8.108], [-2.052, 8.202, 9.319], [-2.052, 12.303, 9.319], [-6.154, 12.303, 9.319], [2.049, 4.1, 9.319], [-2.052, 4.1, 9.319], [-4.102, 10.254, 10.651], [-4.102, 14.355, 10.651], [0.0, 2.051, 10.651], [0.0, 6.152, 10.651], [-4.102, 6.152, 10.651], [-2.043, 8.212, 12.534], [-2.039, 12.313, 12.538], [-6.144, 12.288, 12.53], [2.039, 4.107, 12.525], [-2.044, 4.123, 12.529], [-4.078, 10.26, 13.801], [-4.112, 14.351, 13.784], [0.004, 2.038, 13.772], [0.011, 6.183, 13.783], [0.017, 10.274, 13.798], [-4.077, 8.216, 15.083], [-4.086, 12.32, 15.076], [4.096, 4.08, 15.041], [0.0, 4.114, 15.056], [0.024, 8.227, 15.065], [-2.025, 10.268, 15.06], [-6.146, 10.25, 15.077], [2.031, 2.04, 15.041], [2.071, 6.173, 15.047], [-2.024, 6.173, 15.086], [-2.023, 8.223, 16.244], [-2.031, 12.316, 16.245], [-6.147, 12.279, 16.218], [2.021, 4.119, 16.194], [-2.027, 4.122, 16.229], [-3.961, 10.333, 17.678], [-4.623, 14.511, 17.876], [0.079, 1.632, 17.823], [0.253, 6.292, 17.741], [-0.088, 10.224, 17.773], [0.106, 8.245, 19.792], [3.323, 9.1, 19.928], [2.365, 6.039, 19.822], [-2.104, 10.505, 19.792], [1.08, 11.424, 19.969], [-4.335, 12.736, 19.863], [-1.263, 13.688, 19.932], [-2.579, 19.168, 19.87], [-3.465, 15.987, 19.867], [1.431, 9.492, 22.359], [0.51, 6.354, 22.33], [3.744, 7.232, 22.365], [-0.852, 11.794, 22.363], [-1.716, 8.648, 22.38], [-3.125, 14.106, 22.369], [0.104, 14.976, 22.341], [-5.363, 16.429, 22.311], [-2.138, 17.294, 22.328], [0.153, 8.229, 24.957], [3.343, 9.14, 24.957], [2.431, 5.95, 24.957], [-2.126, 10.508, 24.957], [1.064, 11.419, 24.957], [-4.405, 12.786, 24.957], [-1.215, 13.698, 24.957], [-2.582, 19.166, 24.957], [-3.493, 15.976, 24.957], [1.52, 9.596, 27.526], [0.608, 6.406, 27.526], [3.798, 7.318, 27.526], [-0.759, 11.875, 27.526], [-1.67, 8.685, 27.526], [-3.038, 14.153, 27.526], [0.153, 15.065, 27.526], [-5.316, 16.432, 27.526], [-2.126, 17.343, 27.526]]}, "structure_relaxed_by_DFT": {"cell_angstrom": [[4.102, 4.102, 0.0], [-8.203, 12.305, 0.0], [0.0, 0.0, 33.026]], "elements": ["Cl", "Cl", "Cl", "Cl", "Cl", "La", "La", "La", "La", "La", "O", "O", "O", "O", "O", "O", "O", "O", "O", "O", "La", "La", "La", "La", "La", "Cl", "Cl", "Cl", "Cl", "Cl", "Cl", "Cl", "Cl", "Cl", "Cl", "La", "La", "La", "La", "La", "O", "O", "O", "O", "O", "O", "O", "O", "O", "O", "La", "La", "La", "La", "La", "Cl", "Cl", "Cl", "Cl", "Cl", "Zr", "Zr", "Zr", "Zr", "Zr", "Zr", "Zr", "Zr", "Zr", "Zr", "Zr", "Zr", "Zr", "Zr", "Zr", "Zr", "Zr", "Zr", "Zr", "Zr", "Zr", "Zr", "Zr", "Zr", "Zr", "Zr", "Zr", "Zr", "Zr", "Zr", "Zr", "Zr", "Zr", "Zr", "Zr", "Zr"], "positions_angstrom": [[-2.052, 8.202, 5.5], [-2.052, 12.303, 5.5], [-6.153, 12.303, 5.5], [2.05, 4.1, 5.5], [-2.052, 4.1, 5.5], [-4.103, 10.253, 6.896], [-4.103, 14.354, 6.896], [-0.002, 2.05, 6.896], [-0.002, 6.151, 6.896], [-0.002, 10.253, 6.896], [-4.103, 8.202, 8.108], [-4.103, 12.303, 8.108], [4.1, 4.1, 8.108], [-0.002, 4.1, 8.108], [-0.002, 8.202, 8.108], [-2.052, 10.253, 8.108], [-6.154, 10.253, 8.108], [2.049, 2.05, 8.108], [2.049, 6.151, 8.108], [-2.052, 6.151, 8.108], [-2.052, 8.202, 9.319], [-2.052, 12.303, 9.319], [-6.154, 12.303, 9.319], [2.049, 4.1, 9.319], [-2.052, 4.1, 9.319], [-4.102, 10.254, 10.651], [-4.102, 14.355, 10.651], [0.0, 2.051, 10.651], [0.0, 6.152, 10.651], [-4.102, 6.152, 10.651], [-2.037, 8.193, 12.475], [-2.052, 12.303, 12.48], [-6.148, 12.287, 12.484], [2.047, 4.101, 12.484], [-2.035, 4.108, 12.479], [-4.088, 10.232, 13.815], [-4.111, 14.344, 13.803], [0.012, 2.035, 13.802], [0.018, 6.168, 13.812], [0.02, 10.251, 13.797], [-4.085, 8.18, 15.014], [-4.096, 12.307, 15.039], [4.105, 4.069, 15.026], [0.004, 4.102, 15.049], [0.027, 8.214, 15.028], [-2.034, 10.242, 15.003], [-6.16, 10.23, 15.057], [2.036, 2.037, 15.027], [2.084, 6.166, 15.021], [-2.023, 6.156, 15.055], [-2.022, 8.202, 16.247], [-2.04, 12.28, 16.226], [-6.138, 12.258, 16.229], [2.027, 4.115, 16.217], [-2.027, 4.12, 16.249], [-3.95, 10.158, 17.538], [-4.717, 14.493, 17.902], [0.073, 1.552, 17.818], [0.27, 6.307, 17.662], [-0.117, 10.261, 17.717], [0.049, 8.235, 19.707], [3.329, 9.116, 19.905], [2.337, 6.103, 19.747], [-2.147, 10.474, 19.709], [1.089, 11.384, 19.934], [-4.319, 12.74, 19.853], [-1.295, 13.765, 19.866], [-2.63, 19.177, 19.797], [-3.495, 15.999, 19.8], [1.387, 9.439, 22.279], [0.506, 6.382, 22.252], [3.742, 7.189, 22.305], [-0.91, 11.795, 22.234], [-1.725, 8.642, 22.263], [-3.155, 14.141, 22.313], [0.125, 14.964, 22.273], [-5.432, 16.445, 22.187], [-2.136, 17.263, 22.227], [0.155, 8.242, 24.87], [3.346, 9.153, 24.87], [2.434, 5.963, 24.87], [-2.123, 10.52, 24.87], [1.067, 11.432, 24.87], [-4.402, 12.799, 24.87], [-1.212, 13.71, 24.87], [-2.579, 19.179, 24.87], [-3.49, 15.989, 24.87], [1.523, 9.609, 27.439], [0.611, 6.419, 27.439], [3.801, 7.33, 27.439], [-0.756, 11.888, 27.439], [-1.668, 8.698, 27.439], [-3.035, 14.166, 27.439], [0.155, 15.078, 27.439], [-5.313, 16.445, 27.439], [-2.123, 17.356, 27.439]]}, "notes_on_the_results": {"warnings": ["The ceramic's top, from which the height is taken, is at its highest Cl, and 0.28 Å above the bare face's. Of the atoms in its outer 1 Å, 3 of 5 Cl have risen by 0.10 to 0.29 Å. The rest have kept their heights within 0.1 Å.", "The ceramic itself would cleave for less than the work of adhesion, at 0.76 J/m²."]}, "run_times": ["search of a film's placings with PET-MAD (96 atoms): 61 s on 16 vCPUs (AMD EPYC).", "r²SCAN+rVV10 relaxation of a slab, 5 runs (36 to 96 atoms): 44 to 284 s each on 16 vCPUs (AMD EPYC, Intel Xeon).", "r²SCAN+rVV10 levels of a slab (96 atoms): 88 s on 16 vCPUs (AMD EPYC)."]}